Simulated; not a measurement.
{"series": "The stacking fault on (1 1 0), with a shift of 1/4[1 -1 1] in C11b MoSi2, by biaxial strain", "what_changes": "the biaxial strain", "about": "These values are gathered from the members' own records, and the series may have further members that aren't given here. A pair of members is compared in the methods that have both. The methods disagree on it if two put it in opposite orders, each by more than any stated margin, and it's otherwise too close to tell if one is within that margin. Signs are counted likewise. A percentage is null where the mean size is within the margin. Agreement between methods doesn't show that they're right.", "quantities": [{"quantity": "the fault's energy, in mJ/m²", "methods_and_checks": [{"for": ["−2% of biaxial strain", "+2% of biaxial strain"], "about": "r²SCAN relaxed a member in the DFT code, with plane waves and PAW, and any other functional is a single point on that structure, scaled to its own volume but for HSE06 and TASK. The strain lies in the fault's plane, and the crystal is free along the normal. This method missed its check against measurements. On 15 faults in eight ordered metals the median error was 41% (57 mJ/m²), 13 were too high, seven of them twofold or more, and only 52 of 75 pairs were in the right order. The effect of strain or of carriers hasn't been checked against measurements."}, {"for": ["none"], "about": "r²SCAN relaxed a member in the DFT code, with plane waves and PAW, and any other functional is a single point on that structure, scaled to its own volume but for HSE06 and TASK. This method missed its check against measurements. On 15 faults in eight ordered metals the median error was 41% (57 mJ/m²), 13 were too high, seven of them twofold or more, and only 52 of 75 pairs were in the right order."}], "members": [{"member": "−2% of biaxial strain", "r2SCAN": 403.0, "PBEsol": 367.0, "RPBE": 359.0, "LDA": 372.0}, {"member": "none", "r2SCAN": 323.0, "PBEsol": 291.0, "RPBE": 284.0, "LDA": 293.0}, {"member": "+2% of biaxial strain", "r2SCAN": 215.0, "PBEsol": 187.0, "RPBE": 182.0, "LDA": 186.0}], "agreement": {"margin": 2.0, "all methods": {"on_each_member's_sign": {"agree": 3, "disagree": 0}, "on_each_pair's_order": {"agree": 3, "disagree": 0}}, "PBEsol against r2SCAN": {"on_each_member's_sign": {"agree": 3, "disagree": 0}, "on_each_pair's_order": {"agree": 3, "disagree": 0}, "mean_difference": -32.0, "mean_absolute_difference_as_percent_of_the_mean_size": 10.2, "mean_absolute_difference_in_changes_between_members_as_percent_of_their_mean_size": 4.3}, "RPBE against r2SCAN": {"on_each_member's_sign": {"agree": 3, "disagree": 0}, "on_each_pair's_order": {"agree": 3, "disagree": 0}, "mean_difference": -38.7, "mean_absolute_difference_as_percent_of_the_mean_size": 12.3, "mean_absolute_difference_in_changes_between_members_as_percent_of_their_mean_size": 5.9}, "LDA against r2SCAN": {"on_each_member's_sign": {"agree": 3, "disagree": 0}, "on_each_pair's_order": {"agree": 3, "disagree": 0}, "mean_difference": -30.0, "mean_absolute_difference_as_percent_of_the_mean_size": 9.6, "mean_absolute_difference_in_changes_between_members_as_percent_of_their_mean_size": 1.1}}}]}